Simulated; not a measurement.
{"reaction": "YCp2(tBu) → YCp2 + tBu", "what": "Loss of tBu from (tert-butyl)bis(cyclopentadienyl)yttrium as a radical, in the gas", "ligands": {"Cp": "cyclopentadienyl", "tBu": "tert-butyl"}, "about": "Each species is calculated as one uncharged molecule in vacuum, in its lowest form found, whatever its form in a real solid, liquid or vapour. Molecules are chosen to fill series, and some have never been made.", "series": ["Loss of tBu from MCp2(tBu) as a radical, in the gas", "Loss of X from YCp2X as a radical, in the gas", "Loss of tBu from Y(tBu)Z2 as a radical, in the gas"], "method": {"program": "The DFT code, in Gaussian basis sets, with all electrons and scalar relativity (X2C).", "structures": "Shapes, conformers and spins were searched with the learned potential OrbMol-v2. The lowest few of each spin were then relaxed in PBE0-D3(BJ), which also gave the harmonic vibrations. That used x2c-TZVPPall on C and H, and the energies' basis on other atoms.", "energies": "Single points on those structures, each with a search for lower electronic states, in x2c-TZVPPall (quadruple zeta from K on) with added diffuse functions, and with no counterpoise correction. Open shells are unrestricted, and so is a singlet where that lowers it. Each species has the spin that is lowest in ωB97M-V, which is the main method. ωB97M(2) is a double hybrid. Its second-order term can fail badly for a partly filled d shell, above all in the first row.", "CCSD(T)": "On restricted Hartree–Fock orbitals, in x2c-TZVPPall, plus MP2's change on going to x2c-QZVPPall with added diffuse functions. Hf to Hg instead have cc-pwCVTZ-PP and cc-pwCVQZ-PP, with core potentials. The valence is correlated, with any shells just under it, and the rest is frozen. It isn't extrapolated to a complete basis.", "thermal_terms": "An ideal gas at 1 bar, of rigid rotors with PBE0-D3(BJ)'s unscaled harmonic vibrations. The entropy of modes under about 100 cm⁻¹ is damped by Grimme's formula. Only one conformer counts, so entropies and free energies of floppy molecules are rough. All the methods share these terms, and the spin–orbit shift.", "charges_and_bond_orders": "Intrinsic charges and spin populations come from the DFT code's own form of intrinsic atomic orbitals, and bond orders are Wiberg–Mayer indices in similar orbitals.", "spin_orbit_coupling": "Its shift is that of self-consistent two-component PBE0, in a triple-zeta basis with spin–orbit core potentials on heavy atoms. A light degenerate radical has its first-order lowering instead, and a free F, Cl or Br atom has its hydride's shift plus that lowering (an atom's from the DFT code's built-in PBE atom)."}, "check_against_measurements": "This reaction counts as unchecked, as the check had too few cases like it. On 30 measured transition metals' bond enthalpies (nearly all to F, Cl or methyl, and none of them to Zr or Hf), ωB97M-V is off by a mean of 18 kJ/mol (4.8%), and passes the marks that were set beforehand.", "check_of_the_search": "Of 139 random reactions that were searched again, with 2.5 times the effort and other random starts, 0 of 263 species and 2 of 32 saddles came out over 4 kJ/mol lower. The largest fall in a barrier was 41 kJ/mol (13%). The reaction enthalpies moved by a mean of 0.1 kJ/mol (0.04%). That leaves out 1 whose repeat hadn't ended.", "doubts": ["Some of these results are doubtful; see the notes after them."], "products_less_reactants": {"enthalpy_at_298_K_kJ_per_mol": {"ωB97M-V": 248.4, "PBE0-D3(BJ)": 223.7, "r²SCAN-D4": 215.9, "ωB97M(2)": 240.5, "CCSD(T)": 249.2}, "agreement": "The 5 values agree on its sign. They span 33 kJ/mol, or 13% of ωB97M-V's.", "its_parts_kJ_per_mol": {"ωB97M-V electronic energy": 253.7, "spin–orbit shift": 0.0, "PBE0-D3(BJ) zero-point energy": -6.7, "heating to 298 K": 1.3}, "PBE0-D3(BJ)_entropy_at_298_K_J_per_mol_K": 206, "ωB97M-V_Gibbs_energy_at_1_bar_kJ_per_mol": {"298 K": 187, "500 K": 144, "700 K": 103}, "D3(BJ)_dispersion's_part_of_PBE0's_value_kJ_per_mol": 27.9}, "the_broken_bond_in_PBE0-D3(BJ)": {"ligand": "tBu", "distances_Å": {"Y–C": 2.396}, "bond_order": 0.64, "relaxed_force_constant_N_per_m": 134, "ligand's_intrinsic_charge_e": -0.4, "ligand's_Bader_charge_e": -0.64, "electronic_energy_to_part_the_unrelaxed_fragments_kJ_per_mol": 275, "their_relaxation_afterwards_kJ_per_mol": {"the rest": -2, "the ligand": -44}}, "ceilings_on_the_rate": {"method": "A rough ceiling, as no path was searched: the equilibrium constant, times the rate at which the two products would rejoin if every collision of hard spheres 5 Å across did so, and at most kT/h. A barrier to rejoining, a change of spin or the need to line up makes the real rate lower, perhaps by powers of ten. It's the forward rate alone, in the high-pressure limit, so a small molecule at a reactor's pressure can be far slower, and a surface far faster. The rates aren't checked against measurements, and an error of 10 kJ/mol changes one 8-fold at 300 °C. The methods share their entropies, whose error can be tenfold too, and isn't in the spread.", "200 °C": {"log10_of_the_rate_per_s": {"ωB97M-V": -6.8, "PBE0-D3(BJ)": -4.1, "r²SCAN-D4": -3.2, "ωB97M(2)": -5.9, "CCSD(T)": -6.9}, "spread_across_methods_in_powers_of_ten": 3.7, "in_ωB97M-V": {"set_by": "the products' parting", "ΔH_kJ_per_mol": 246, "log10_of_the_prefactor_of_exp(−ΔH/RT)_per_s": 20.4}}, "300 °C": {"log10_of_the_rate_per_s": {"ωB97M-V": -2.0, "PBE0-D3(BJ)": 0.2, "r²SCAN-D4": 0.9, "ωB97M(2)": -1.3, "CCSD(T)": -2.1}, "spread_across_methods_in_powers_of_ten": 3.0, "in_ωB97M-V": {"set_by": "the products' parting", "ΔH_kJ_per_mol": 245, "log10_of_the_prefactor_of_exp(−ΔH/RT)_per_s": 20.3}}, "400 °C": {"log10_of_the_rate_per_s": {"ωB97M-V": 1.3, "PBE0-D3(BJ)": 3.2, "r²SCAN-D4": 3.8, "ωB97M(2)": 1.9, "CCSD(T)": 1.2}, "spread_across_methods_in_powers_of_ten": 2.6, "in_ωB97M-V": {"set_by": "the products' parting", "ΔH_kJ_per_mol": 243, "log10_of_the_prefactor_of_exp(−ΔH/RT)_per_s": 20.2}}}, "species": [{"species": "YCp2(tBu)", "name": "(tert-butyl)bis(cyclopentadienyl)yttrium", "formula": "C14H19Y", "spin": "singlet", "starts_relaxed": {"by the learned potential": 32, "by DFT, until clearly higher": 1}, "in_PBE0-D3(BJ)": {"bonds_to_the_centre": [{"ligand": "Cp", "count": 2, "binds": "by 5 of its 5 possible donor atoms", "distances_Å": {"Y–C": [2.614, 2.631, 2.632, 2.644, 2.646]}, "sum_of_those_bonds'_orders": 1.04, "ligand's_intrinsic_charge_e": -0.4}, {"ligand": "tBu", "count": 1, "distances_Å": {"Y–C": 2.396}, "bond_order": 0.64, "relaxed_force_constant_N_per_m": 134, "ligand's_intrinsic_charge_e": -0.4}], "angles_degrees": {"C–Y–Cp": [112], "Cp–Y–Cp": [133]}, "centre's_charge_e": {"intrinsic": 1.21, "Bader": 1.93}, "dipole_moment_D": 1.82, "highest_filled_level_eV": -5.19, "orbital_gap_eV": 3.99, "zero_point_energy_kJ_per_mol": 751.7, "entropy_at_298_K_J_per_mol_K": 532, "strongest_harmonic_infrared_bands_[cm⁻¹,km/mol]": [[787, 147], [797, 225], [803, 71], [1040, 69], [2939, 323]], "atoms_Å": "Y 0.000 0.000 0.000; C 0.600 2.486 -0.679; C -0.789 2.489 -0.415; C -0.969 2.251 0.962; C 0.304 2.086 1.546; C 1.274 2.240 0.531; H 1.063 2.664 -1.638; H -1.573 2.677 -1.135; H -1.915 2.205 1.479; H 0.503 1.906 2.592; H 2.344 2.179 0.658; C -0.948 -2.479 0.072; C -2.082 -1.639 0.054; C -2.113 -0.924 1.268; C -0.991 -1.313 2.030; C -0.274 -2.279 1.290; H -0.658 -3.169 -0.706; H -2.819 -1.582 -0.735; H -2.867 -0.211 1.565; H -0.742 -0.954 3.018; H 0.631 -2.778 1.601; C 3.218 0.093 -1.190; C 2.015 -0.815 -1.009; C 2.508 -2.232 -0.780; C 1.157 -0.768 -2.272; H 2.945 1.115 -1.462; H 3.818 0.150 -0.277; H 3.887 -0.281 -1.985; H 3.076 -2.307 0.151; H 1.697 -2.963 -0.722; H 3.182 -2.564 -1.588; H 0.339 -1.504 -2.259; H 0.714 0.233 -2.454; H 1.720 -0.974 -3.194"}}, {"species": "YCp2", "name": "bis(cyclopentadienyl)yttrium", "formula": "C10H10Y", "spin": "doublet", "⟨S²⟩_in_ωB97M-V": 0.751, "starts_relaxed": {"by the learned potential": 32, "by DFT, until clearly higher": 3}, "in_PBE0-D3(BJ)": {"bonds_to_the_centre": [{"ligand": "Cp", "count": 2, "binds": "by 5 of its 5 possible donor atoms", "distances_Å": {"Y–C": [2.611, 2.612, 2.614, 2.622, 2.627]}, "sum_of_those_bonds'_orders": 1.11, "ligand's_intrinsic_charge_e": -0.4}], "angles_degrees": {"Cp–Y–Cp": [136]}, "centre's_charge_e": {"intrinsic": 0.79, "Bader": 1.38}, "centre's_intrinsic_spin_population": 0.97, "dipole_moment_D": 0.14, "highest_filled_level_eV": -3.43, "orbital_gap_eV": 1.95, "zero_point_energy_kJ_per_mol": 439.0, "entropy_at_298_K_J_per_mol_K": 425, "strongest_harmonic_infrared_bands_[cm⁻¹,km/mol]": [[788, 168], [795, 180], [851, 52], [1038, 49], [3229, 101]], "atoms_Å": "Y 0.000 0.000 0.000; C 0.299 0.209 -2.585; C 0.656 -1.117 -2.268; C 1.850 -1.074 -1.516; C 2.226 0.276 -1.367; C 1.263 1.071 -2.023; H -0.562 0.514 -3.163; H 0.127 -2.008 -2.573; H 2.388 -1.929 -1.133; H 3.102 0.641 -0.851; H 1.276 2.148 -2.100; C -2.515 0.608 -0.362; C -2.476 -0.087 0.864; C -1.775 0.711 1.792; C -1.385 1.902 1.142; C -1.846 1.837 -0.189; H -2.990 0.266 -1.269; H -2.919 -1.052 1.060; H -1.582 0.462 2.825; H -0.852 2.728 1.589; H -1.716 2.599 -0.943"}}, {"species": "tBu", "name": "tert-butyl radical", "formula": "C4H9", "smiles": "C[C](C)C", "spin": "doublet", "⟨S²⟩_in_ωB97M-V": 0.754}], "notes_on_the_results": {"doubts": ["The DFT code warned of YCp2 in CCSD(T) (large singles), so that method's value is less sure."]}, "run_times": ["search over shapes, conformers and spins, with the learned potential OrbMol-v2, 3 runs (13 to 34 atoms): 9 to 287 s each on 4 vCPUs (AMD EPYC).", "PBE0-D3(BJ) relaxations and vibrations, in the DFT code (34 atoms): 362 s on 16 vCPUs (AMD EPYC).", "single points in four functionals, with PBE0's charges and bond orders, in the DFT code (34 atoms): 298 s on 16 vCPUs (AMD EPYC).", "PBE0-D3(BJ) relaxations and vibrations, in the DFT code (21 atoms): 814 s on 8 vCPUs (AMD EPYC).", "single points in four functionals, with PBE0's charges and bond orders, in the DFT code (21 atoms): 491 s on 8 vCPUs (AMD EPYC).", "PBE0-D3(BJ) relaxations and vibrations, in the DFT code (13 atoms): 42 s on 4 vCPUs (AMD EPYC).", "single points in four functionals, with PBE0's charges and bond orders, in the DFT code (13 atoms): 39 s on 4 vCPUs (AMD EPYC).", "PBE0 single points without and with spin–orbit coupling, in the DFT code (34 atoms): 98 s on 16 vCPUs (Intel Xeon).", "CCSD(T) in a triple-zeta basis, and MP2 in a quadruple-zeta one, in the DFT code, 2 runs (21 to 34 atoms): 127 to 146 s each on one H200.", "PBE0 single points without and with spin–orbit coupling, in the DFT code (21 atoms): 301 s on 8 vCPUs (AMD EPYC).", "PBE0 single points without and with spin–orbit coupling, in the DFT code (13 atoms): 26 s on 4 vCPUs (AMD EPYC).", "CCSD(T) in a triple-zeta basis, and MP2 in a quadruple-zeta one, in the DFT code (13 atoms): 83 s on 8 vCPUs (AMD EPYC).", "PBE0-D3(BJ) single points of the two unrelaxed fragments, in the DFT code (21 atoms): 32 s on 8 vCPUs (AMD EPYC)."]}